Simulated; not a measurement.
{"formula": "Fe4Co2SnSi", "space_group": "P-4m2", "property": "magnetocrystalline anisotropy and orbital moments", "method": {"name": "r²SCAN with spin–orbit coupling, in the projected form, by second variation, summed by tetrahedra, without the spins' canting", "program": "dft", "known_error": "On 20 ferromagnetic metals in our tests, given their measured structures and orders, it had the measured easy direction for 16 and the anisotropy constant within a factor of two for 10, but another order can reverse its sign. r²SCAN has no unique form for spins that can tilt. On 60 random magnets with small cells, in the DFT code but with smearing, older PAW data and coarser k-meshes, the spin–orbit part in its multicollinear form, which we trust less, differed from the projected form's by a median of 21%, and had the other sign for 6."}, "notes": ["The anisotropy field is 2K/M, the magnetic hardness is √(K/μ₀M²), and the bound on the energy product is for a coercivity as large as that field.", "The anisotropy is for 0 K, and includes the dipolar energy. We haven't tested the orbital moments against measurements.", "An element's sites are numbered as they come in the structure.", "The remaining notes are on the crystal's structure and ground state.", "r²SCAN puts the magnetic metals Cr, Fe and Co too low in energy beside many of their compounds, so one that has been made can seem unstable, most of all where that element is among its competing phases. r²SCAN puts grey tin, the reference for Sn, about 0.1 eV per atom too far below white tin, the metal (against the real difference in Mehl et al., arXiv:2010.07168). So a metal's formation energy can be about 0.1 eV too high for each Sn atom, as our fit to measured intermetallics also finds, with a wide scatter. That changes its energy above the hull only where elemental Sn is a competing phase.", "r²SCAN can give a metal moments that are too large, or that the real one lacks, and can choose the wrong order."], "structure": {"cell": {"a": 4.063, "c": 5.857}, "sites": [["Fe", "1a", 0, 0, 0], ["Fe", "1c", 0.5, 0.5, 0.5], ["Fe", "2g", 0, 0.5, 0.2688], ["Co", "2g", 0, 0.5, 0.7289], ["Sn", "1b", 0.5, 0.5, 0], ["Si", "1d", 0, 0, 0.5]], "relaxed_in": "r²SCAN", "starting_structure": "a calculated one from the Open Quantum Materials Database"}, "values": {"anisotropy_constant_MJ_per_m3": 0.34, "anisotropy_energy_meV_per_magnetic_atom": 0.034, "easy_axis": "c", "direction_is_clear_of_the_k_point_error": true, "anisotropy_field_T": 0.59, "magnetic_hardness_parameter": 0.45, "bound_on_the_energy_product_kJ_per_m3": 401, "spin_magnetisation_T": 1.44, "orbital_moments_μB": {"spins along c": {"Fe1": 0.054, "Fe2": 0.04, "Fe3": 0.045, "Co": 0.053, "Sn": 0.003, "Si": -0.003}, "spins along a": {"Fe1": 0.049, "Fe2": 0.042, "Fe3": 0.048, "Co": 0.057, "Sn": 0.003, "Si": -0.003}}}, "ground_state": {"method": "r²SCAN", "program": "dft", "energy_above_hull_meV_per_atom": 136, "magnetic_order": "ferromagnetic"}, "notes_on_the_results": {"notes": ["Spin–orbit coupling is added to the collinear state by second variation. In r²SCAN the spin moments within atomic spheres are Fe1 2.95, Fe2 2.78, Fe3 2.12, Co 1.37, Sn −0.05, Si −0.06 μB. The magnetic atoms are taken to be those of Fe1, Fe2, Fe3 and Co.", "The easy axis is c. Spins at right angles to it, along a, cost 0.0341 meV per magnetic atom more, so K = 0.339 MJ/m³, to within about 0.032 from the k-points and how they are summed.", "In meV per magnetic atom, the energy along a less that along c is made of +0.0302 from spin–orbit coupling in second variation with smearing, +0.0037 from removing the smearing and +0.0002 from the dipolar fields between the atoms (without a sample's shape). Half the change in each element's spin–orbit energy is Fe +0.0213, Co +0.0019, Sn +0.0062, Si −0.0007. That splits what two elements cause together equally between them, and would add up to the first part if second order were exact.", "Orbital moments are means over a site's atoms, projected on orthogonalised (Löwdin) atomic orbitals, in second variation, and positive where parallel to the atom's spin.", "The dipolar part is summed over the spin density of the run without spin–orbit coupling. It leaves out each atom's field on itself, taking an atom to be all the points that lie nearest to it. With touching spheres as the atoms, it would be +0.0004 meV per magnetic atom, in place of +0.0002.", "In its projected form, r²SCAN sees the spin density only along the direction that is being tested, so a tilt of the spins away from that direction has no exchange field. Symmetry lets the spins cant when they lie along some of these directions. The projected form leaves out the energy of that canting, which can exceed the whole anisotropy, and reverse its sign.", "The finest k-mesh has 4,536 points. The directions' energies are summed on it by tetrahedra, which have no smearing but converge more slowly with the k-mesh. The density, the spin and orbital moments and the elements' shares have a Gaussian smearing of 0.1 eV. The PAW data and the cutoff, of 561 eV, are the defaults of the DFT code."]}, "run_times": {"this_property": ["r²SCAN single point (8 atoms, 567 k-points, spin-polarised): 18 s on 4 vCPUs (AMD EPYC).", "NumPy and SciPy, dipolar sum over the spin density: 2 s on 4 vCPUs (AMD EPYC).", "r²SCAN single point with force-theorem magnetic anisotropy, continued from the converged state (8 atoms, 567 k-points, 4,536-point k-mesh for the non-self-consistent bands, spin-polarised): 3.4 min on 4 vCPUs (AMD EPYC).", "Together these used 15 vCPU-minutes."]}}